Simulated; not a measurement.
{"formula": "BaSr2O3", "space_group": "Immm", "property": "point defect", "of": {"defect": "Sr on Ba's site"}, "method": {"name": "HSE06 supercell at one k-point, with the atoms held where r²SCAN left them after a search in PBEsol, and corrected for its size", "program": "VASP 6.6.1, with our DFT code for the band gap and the permittivities, and pydefect 0.10.1 for the correction"}, "notes": ["Charges from +2 to −2 were calculated, in a supercell of 54 atoms whose images lie 11.2 Å apart. There, at one mean-value k-point, away from Γ, VASP relaxed 17 defect structures with PBEsol, and then, with r²SCAN, the best at each charge that the defect held. A relaxation stops, often at its first step in the second functional, once it is predicted to gain under 4 meV more in the first or 8 meV in the second, and that gain is counted. One that runs out of steps may have up to 50 meV left. The size correction (after Kumagai and Oba) uses a static permittivity of 24 to 33 by axis.", "An electron that might trap itself beside it wasn't sought. Only the nearest neighbours are listed, so longer bonds may be left out.", "The remaining notes are on the crystal's structure and ground state.", "The gap in r²SCAN is typically 20 to 30% too narrow, by our tests."], "caution": "Some of these results are doubtful; see the notes after them.", "values": {"host_band_gap_eV": 3.92, "stable_charges": [0], "further_charges_may_be_stable": true, "transition_levels": []}, "structure": {"cell": {"a": 3.726, "b": 5.301, "c": 11.267}, "sites": [["Ba", "2a", 0, 0, 0], ["Sr", "4i", 0, 0, 0.3316], ["O", "2d", 0.5, 0, 0.5], ["O", "4j", 0.5, 0, 0.1783]], "relaxed_in": "r²SCAN", "starting_structure": "a calculated one from the Alexandria database"}, "ground_state": {"method": "r²SCAN", "program": "our DFT code", "energy_above_hull_meV_per_atom": 25, "magnetic_order": "none"}, "notes_on_the_results": {"notes": ["VASP then ran HSE06 on two of the defect's structures and on the perfect cell, with the atoms held. Those are the states that were stable in r²SCAN or might become so, and the hybrid hasn't tested any other charge. The valence-band top is the perfect cell's highest level, moved by r²SCAN's step from its k-point to the true top, and the gap of 3.9 eV is HSE06's by our DFT code.", "The study in r²SCAN has these doubts. A hole traps itself beside it by 0.21 eV, and in the perfect crystal by 0.24 eV, so the defect hardly binds it, and the energy and levels at a charge of +1 aren't counted. The hybrid ran only on its structures, so a level beside a charge of +1 isn't settled here either.", "The defect is neutral at every Fermi level, with no level found in the gap. No positive state was found to be stable in the gap (though the crossing (+1/0) lies only 0.07 eV inside the valence band). No negative state was found to be stable in the gap.", "Counting from the valence-band top, the study from r²SCAN's energies, in the same gap, has (+1/0) at 0.21 eV. That study's energy at a charge of +1 isn't plain r²SCAN's, whose self-interaction tends to spread a carrier. The trapped hole's energy is taken from its orbital, as calculated in the same structure without that carrier. Not all of that study's levels are settled.", "At a charge of 0, it has 6 O at 2.55 to 2.66 Å, where Ba had 6 O at 2.65 to 2.74 Å.", "HSE06 often makes so wide a gap too narrow, by a few tenths of an eV or, in the widest, by over 2 eV, so levels may lie further from one edge or both than is given, and one just inside the true gap may be missed.", "Another form of this crystal is 4 meV per atom lower, so this one may be unstable to a distortion that this supercell can't hold."], "on_the_method": {"known_error": "This sort of defect wasn't checked systematically, but donors' levels deeper than 0.1 eV were 0.3 eV from measured ones on average, and anion vacancies' 0.5 eV."}}, "run_times": {"this_property": ["Our DFT code, r²SCAN single point (6 atoms, 72 k-points): 7 s on 4 vCPUs (AMD EPYC).", "Our DFT code, HSE06 single point with band energies (6 atoms, 72 k-points, bands at 1 k-point): 9 s on 16 vCPUs (AMD EPYC).", "Our DFT code, r²SCAN single point with band energies (6 atoms, 243 k-points, bands at 4 k-points): 8 s on 4 vCPUs (AMD EPYC).", "Our DFT code, r²SCAN DFPT Γ-point phonons, permittivity and Born charges with their ground state (6 atoms, 135 k-points, further k-points of its own for the field's response): 19 s on 16 vCPUs (AMD EPYC).", "pydefect, finite-size charge corrections, 19 runs: 2 to 4 s each on 4 vCPUs (AMD EPYC), summing to 54 s.", "Its runs, timed or not, include those on the perfect crystal, and the semilocal search for the defect's structures."]}}